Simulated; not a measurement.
{"formula": "AlAs", "space_group": "F-43m", "property": "phonon spectrum", "method": {"name": "harmonic phonons by finite displacements in r²SCAN", "program": "The DFT code for the forces and phonopy 4.13 for the interpolation, with our own scripts for the force constants and sums", "known_error": "In our tests of r²SCAN on insulators without moments, the highest optical frequency at Γ, without any longitudinal shift, was typically 1.3% from the measured one (91 crystals) and the entropy at 298 K 1.2% (62), with nine in ten within about 6 and 4%, but one soft polar mode was 30% too low."}, "notes": ["The force constants are from frozen waves at 19 distinct wavevectors, on a superlattice that is at least 22 Å across.", "The LO–TO splitting is from Born charges and ε∞ found by perturbation theory with r²SCAN.", "The optical frequencies at Γ are without the shift of the longitudinal modes.", "The sums over the modes are given whether or not the crystal survives to each temperature, and leave out anharmonicity and thermal expansion.", "An instability between the calculated wavevectors could be missed, as could a weak one to a uniform strain.", "The Debye temperature is that of a Debye spectrum with the same mean frequency, and can lie far from the usual one, which rests on the sound waves.", "The dispersion's lines are in the reciprocal axes of the conventional cell, and run from Γ up to the wave that doubles the primitive cell. A point with * is interpolated, which is least sure for the lowest branches, and can make a real mode imaginary. At ζ = 0 the longitudinal modes have their shift for that direction.", "The remaining notes are on the crystal's structure and ground state.", "The gap in r²SCAN is typically 20 to 30% too narrow, by our tests."], "values": {"has_imaginary_modes": false, "highest_frequency_cm-1": 399, "optical_frequencies_at_gamma_cm-1": [358, 358, 358], "highest_longitudinal_frequency_at_gamma_cm-1": 399, "frequencies_at_zone_boundary_cm-1": {"L": [79, 79, 215, 346, 346, 371], "X": [107, 107, 217, 329, 329, 394]}, "dispersion_cm-1": {"(ζ, 0, 0)": {"ζ = 0": [0, 0, 0, 358, 358, 399], "ζ = 1/4": [54, 54, 81, 350, 350, 398], "ζ = 1/2": [89, 89, 151, 337, 337, 396], "ζ = 3/4": [104, 104, 200, 330, 330, 394], "ζ = 1": [107, 107, 217, 329, 329, 394]}, "(ζ, ζ, 0)": {"ζ = 0": [0, 0, 0, 358, 358, 399], "ζ = 1/4": [56, 77, 115, 347, 351, 388], "ζ = 1/2": [92, 133, 180, 339, 339, 361], "ζ = 3/4": [106, 146, 204, 331, 331, 365], "ζ = 1": [107, 107, 217, 329, 329, 394]}, "(ζ, ζ, ζ)": {"ζ = 0": [0, 0, 0, 358, 358, 399], "ζ = 1/8*": [39, 39, 81, 354, 354, 394], "ζ = 1/4": [64, 64, 149, 349, 349, 387], "ζ = 3/8*": [76, 76, 197, 347, 347, 375], "ζ = 1/2": [79, 79, 215, 346, 346, 371]}}, "density_of_states": {"bin_width_cm-1": 20, "percent_of_modes": [0, 0, 1, 3, 9, 12, 7, 4, 2, 8, 4, 0, 0, 0, 0, 0, 19, 19, 8, 4]}, "mean_frequency_cm-1": 240, "mean_frequency_by_element_cm-1": {"Al": 303, "As": 177}, "debye_temperature_of_the_mean_frequency_K": 460, "widest_gap_cm-1": 112, "branch_groups": [{"branches": 3, "range_cm-1": [0, 217], "kinetic_energy_percent": {"As": 80, "Al": 20}}, {"branches": 3, "range_cm-1": [329, 399], "kinetic_energy_percent": {"Al": 80, "As": 20}}], "zero_point_energy_meV_per_atom": 44.6, "vibrational_free_energy_meV_per_atom": {"50 K": 44, "100 K": 42, "200 K": 28, "298 K": 5, "600 K": -106, "1000 K": -311}, "vibrational_entropy_J_per_K_mol_atoms": {"50 K": 2.2, "100 K": 7.6, "200 K": 18.3, "298 K": 26.5, "600 K": 42.8, "1000 K": 55.3}, "isochoric_heat_capacity_J_per_K_mol_atoms": {"50 K": 4.9, "100 K": 11.4, "200 K": 19.1, "298 K": 21.9, "600 K": 24.1, "1000 K": 24.6}, "isochoric_specific_heat_at_298_K_J_per_g_K": 0.43, "mean_on_site_force_constant_N_per_m": {"Al": 161, "As": 177}, "rms_displacement_along_one_axis_at_298_K_Å": {"Al": 0.089, "As": 0.083}, "rms_displacement_along_one_axis_at_0_K_Å": {"Al": 0.051, "As": 0.041}}, "measured": ["The measured heat capacity is 21.6 J/(K·mol of atoms), at 300 K (quoted by Adachi, Properties of Semiconductor Alloys, 2009).", "Another published value of the heat capacity is 22.9 J/(K·mol of atoms), at 300 K (quoted by Nath et al., arXiv:1603.06924, 2016).", "The measured highest Raman-active phonon that isn't an LO mode is 361 cm⁻¹, by Raman scattering, on a film (Lin et al., Solid State Communications, 1998).", "A measured heat capacity is at constant pressure, and so tends to lie above one at constant volume. It also includes any share of the spins and of the conduction electrons.", "A measured frequency includes anharmonicity, which a harmonic one leaves out, and a mode that the measurement doesn't see can lie higher.", "Measured: Debye temperature 417 K (sphalerite).", "Measured: Debye temperature 417 K (cubic, 300 K).", "Measured: heat capacity 45.8 J/(mol K), or 22.9 J/(K·mol of atoms) (298.15 K).", "Measured: heat capacity 46 J/(mol K) (single crystal).", "Measured: heat capacity 46 J/(mol K), or 23 J/(K·mol of atoms) (single crystal).", "Measured: highest zone-centre phonon 363 cm⁻¹ (zinc blende, Raman).", "Measured: standard entropy 30.1 J/(K·mol of atoms) (cubic, 298 K).", "Measured: standard entropy 60.25 J/(mol K) (298.15 K).", "Measured: standard entropy 60.2 J/(mol K) (cubic, 298 K).", "Measured: zone-centre LO phonon 402 cm⁻¹ (300 K).", "Measured: zone-centre LO phonon 12.1 THz (cubic).", "Measured: zone-centre LO phonon 404 cm⁻¹ (300 K)."], "structure": {"cell": {"a": 5.678}, "sites": [["Al", "4a", 0, 0, 0], ["As", "4c", 0.25, 0.25, 0.25]], "relaxed_in": "r²SCAN", "starting_structure": "a measured one from the Crystallography Open Database"}, "ground_state": {"method": "r²SCAN", "program": "dft", "energy_above_hull_meV_per_atom": 0, "magnetic_order": "none"}, "notes_on_the_results": {"notes": ["The zone's boundary is listed only where a wave doubles the cell. The softest mode there has 75% of its kinetic energy on As and 25% on Al, and moves the atoms mostly across the wavevector."]}, "run_times": {"this_property": ["r²SCAN single point, 16 runs: from 4 s (2 atoms, 8×8×8 k-mesh) to 34 s (8 atoms, 128 k-points) on 4 vCPUs, summing to 5.5 min.", "r²SCAN single point, 28 runs (16 atoms, 64 k-points): 14 to 28 s each on 16 vCPUs, summing to 9.7 min.", "r²SCAN DFPT permittivity and Born charges with their ground state (2 atoms, 7×7×7 k-mesh, 8×8×8 k-mesh for the field's response in a reduced basis): 14 s on 4 vCPUs (Intel Xeon).", "phonopy, phonon spectrum and thermal properties from given force constants (2 atoms): 3 s on 4 vCPUs (Intel Xeon).", "phonopy, phonon density of states from given force constants (2 atoms): 4 s on 4 vCPUs (Intel Xeon).", "phonopy, phonon dispersion from given force constants (2 atoms): 3 s on 4 vCPUs (Intel Xeon).", "Together these used 3.0 vCPU-hours."]}}